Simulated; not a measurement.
{"series": "Core levels after a step on hydroxylated wurtzite ZnO(0001), with 5.6 bridging OH per nm²: MEt₃ binds at O–H and loses Et as C₂H₆", "what_changes": "the central atom M", "about": "These values are gathered from the members' own records, and the series may have further members that aren't given here. A pair of members is compared in the methods that have both. The methods disagree on it if two put it in opposite orders, each by more than any stated margin, and it's otherwise too close to tell if one is within that margin. Signs are counted likewise. A percentage is null where the mean size is within the margin. Agreement between methods doesn't show that they're right.", "quantities": [{"quantity": "C 1s binding energy from the clean face's vacuum level, in eV", "methods_and_checks": ["Plane-wave PAW DFT in VASP 6.6.1, as the difference of total energies with and without a core hole, corrected on a surface for the hole's periodic images. Each functional takes the same structure, which r²SCAN+rVV10 in our DFT code relaxed, mostly from a learned potential's proposal. Each element's binding energies are tied to one measured line, so the functionals' agreement on their size shows little, and it's their changes between members that test them. The runs have a frozen core, and on our test molecules r²SCAN's 2p shifts of Al, Si, P and S were on average 6 to 7% larger than all-electron PySCF's, by up to 0.6 eV, and some metals' were off by as large a share or more. A small shift whose initial- and final-state parts nearly cancel can be off by a larger one. A member with unlike atoms of an element gives the sort that its note names. Unless the quantity names an element, that atom can be of another element from one member to the next, as the one that binds comes first. Outside metals each face has its own zero, its vacuum level, so a change of binding energy between faces includes that of their potentials, and spectra wouldn't show it as it stands. Members can differ in their site and coverage, and their own records have the known errors."], "members": [{"member": "Ga", "note": "1s of C in C4H10Ga, bonded to 2 H, C and Ga; its own record has a doubt; its sort is unchecked against measurements", "r²SCAN": 287.06, "HSE06": 287.1, "PBEsol": 287.16}, {"member": "In", "note": "1s of C in C4H10In, bonded to 2 H, C and In; its own record has a doubt; its sort is unchecked against measurements", "r²SCAN": 287.24, "HSE06": 287.31, "PBEsol": 287.34}], "agreement": {"margin": 0.1, "all methods": {"on_each_member's_sign": {"agree": 2, "disagree": 0}, "on_each_pair's_order": {"agree": 1, "disagree": 0}}, "HSE06 against r²SCAN": {"on_each_member's_sign": {"agree": 2, "disagree": 0}, "on_each_pair's_order": {"agree": 1, "disagree": 0}, "mean_difference": 0.055, "mean_absolute_difference_as_percent_of_the_mean_size": 0.0, "mean_absolute_difference_in_changes_between_members_as_percent_of_their_mean_size": 16.7}, "PBEsol against r²SCAN": {"on_each_member's_sign": {"agree": 2, "disagree": 0}, "on_each_pair's_order": {"agree": 1, "disagree": 0}, "mean_difference": 0.1, "mean_absolute_difference_as_percent_of_the_mean_size": 0.0, "mean_absolute_difference_in_changes_between_members_as_percent_of_their_mean_size": 0.0}}}, {"quantity": "shift from the substrate's own line, of a surface atom that the species has changed, in eV", "methods_and_checks": ["Plane-wave PAW DFT in VASP 6.6.1, as the difference of total energies with and without a core hole, corrected on a surface for the hole's periodic images. Each functional takes the same structure, which r²SCAN+rVV10 in our DFT code relaxed, mostly from a learned potential's proposal. Each element's binding energies are tied to one measured line, so the functionals' agreement on their size shows little, and it's their changes between members that test them. The runs have a frozen core, and on our test molecules r²SCAN's 2p shifts of Al, Si, P and S were on average 6 to 7% larger than all-electron PySCF's, by up to 0.6 eV, and some metals' were off by as large a share or more. A small shift whose initial- and final-state parts nearly cancel can be off by a larger one. A member with unlike atoms of an element gives the sort that its note names. Unless the quantity names an element, that atom can be of another element from one member to the next, as the one that binds comes first. Outside metals each face has its own zero, its vacuum level, so a change of binding energy between faces includes that of their potentials, and spectra wouldn't show it as it stands. Members can differ in their site and coverage, and their own records have the known errors."], "members": [{"member": "Ga", "note": "1s of surface O bonded to 3 Zn, and to Ga of the species; its own record has a doubt; its sort is unchecked against measurements. Its polar slab has a field that, by a PBEsol test of one ending, lowers the top's lines against the substrate's own by roughly 0.2 eV, which can be most of a shift.", "r²SCAN": -0.73, "HSE06": -0.71, "PBEsol": -0.74}, {"member": "In", "note": "1s of surface O bonded to 3 Zn, and to In of the species; its own record has a doubt; its sort is unchecked against measurements. Its polar slab has a field that, by a PBEsol test of one ending, lowers the top's lines against the substrate's own by roughly 0.2 eV, which can be most of a shift.", "r²SCAN": -0.88, "HSE06": -0.85, "PBEsol": -0.87}], "agreement": {"margin": 0.1, "all methods": {"on_each_member's_sign": {"agree": 2, "disagree": 0}, "on_each_pair's_order": {"agree": 1, "disagree": 0}}, "HSE06 against r²SCAN": {"on_each_member's_sign": {"agree": 2, "disagree": 0}, "on_each_pair's_order": {"agree": 1, "disagree": 0}, "mean_difference": 0.025, "mean_absolute_difference_as_percent_of_the_mean_size": 3.1, "mean_absolute_difference_in_changes_between_members_as_percent_of_their_mean_size": 6.7}, "PBEsol against r²SCAN": {"on_each_member's_sign": {"agree": 2, "disagree": 0}, "on_each_pair's_order": {"agree": 1, "disagree": 0}, "mean_difference": 0.0, "mean_absolute_difference_as_percent_of_the_mean_size": 1.2, "mean_absolute_difference_in_changes_between_members_as_percent_of_their_mean_size": 13.3}}}]}